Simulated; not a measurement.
{"formula": "TmNi4Au", "space_group": "F-43m", "property": "surface energy and work function", "of": {"face": "(1 1 0)", "terminations": ["TmNi2Au, with 2 Ni at 1.21 Å beneath it as cut", "2 Ni, with TmNi2Au at 1.21 Å beneath it as cut"]}, "method": {"name": "r²SCAN on a slab", "program": "our DFT code", "known_error": "In our r²SCAN tests on four faces of Fe and Ni, work functions were 0.25 to 1.0 eV too low, and Fe's mean surface energy matched measurement; other magnets' are untested."}, "notes": ["The slab was started in the crystal's magnetic order, and no other was tried at the face.", "The surface stress is rough: in our test on one face of a metal, it went from 0.8 to 1.9 N/m with the mesh and the thickness.", "The moments are sizes, for each element's outermost atoms, however deep those lie. Each is within a sphere whose radius is about 0.4 of its atom's shortest bond, so a change in that bond at the face changes the value by that alone.", "The cut breaks 21.0 Ni–Au (2.85 Å), 21.0 Tm–Ni (2.85 Å), 18.0 Ni–Ni (2.41 to 2.44 Å) and 6.0 Tm–Au (2.97 Å) bonds per nm², for the two new faces together.", "The slab's two sides differ, so its energy and stress are their means, and any pair of numbers is in the order of the terminations.", "The slab is bare and stoichiometric. A learned potential (PET-OMat) chose its cut and starting positions, from which r²SCAN relaxed it, with its middle held. A reconstruction may have been missed, and no other thickness was tried.", "The values leave out spin–orbit coupling.", "The remaining notes are on the crystal's structure and ground state.", "Tm is calculated as trivalent, with its 4f electrons held in the core, so their moment and levels are left out. Its PAW file is pslibrary's, regenerated with an added f projector that was set by agreement with VASP.", "The ground state's values with spin–orbit coupling are our DFT code's without it, plus the changes that VASP finds in r²SCAN, since our DFT code can't add it with our PAW files that hold 4f electrons in the core."], "caution": "The crystal's structure or ground state is in some doubt; see the notes after the results.", "structure": {"cell": {"a": 6.867}, "sites": [["Tm", "4a", 0, 0, 0], ["Ni", "16e", 0.6242, 0.6242, 0.6242], ["Au", "4c", 0.25, 0.25, 0.25]], "relaxed_in": "r²SCAN", "starting_structure": "a calculated one from the Materials Project", "slab": {"atoms": 30, "thickness_A": 12.1, "surface_cell": {"a": 4.86, "b": 6.87, "gamma": 90.0}}}, "values": {"mean_surface_energy_J_per_m2": 1.97, "work_function_eV": [3.87, 4.12], "mean_tensile_surface_stress_averaged_over_directions_N_per_m": 1.7, "outer_atoms_move_out_from_slab_middle_A": [{"Tm": -0.06, "Ni": -0.1, "Au": -0.18}, {"Ni": -0.16}], "moment_within_spheres_of_topmost_atoms_μB": [{"Ni": 0.66}, {"Ni": 0.6}], "their_moment_within_spheres_in_the_crystal_μB": [{"Ni": 0.4}, {"Ni": 0.4}]}, "ground_state": {"method": "r²SCAN", "program": "our DFT code", "energy_above_hull_meV_per_atom": 7, "magnetic_order_without_4f_moments": "ferromagnetic"}, "notes_on_the_results": {"notes": ["Another cut of this face gives 2.0 J/m².", "The remaining notes are on the crystal's structure and ground state.", "DFT often gives a metal weak moments, outside its 4f shells, that the real one lacks, so this one's may not be real. In the real crystal, ordered 4f spins can induce such weak moments, and set their order."]}, "run_times": {"this_property": ["The learned potential PET-OMat, first guess at the structure, which DFT may not use (6 atoms): 6 s on 4 vCPUs (Intel Xeon).", "The learned potential PET-OMat, screening and relaxations of candidate slabs, 3 runs (at most 96 atoms): from 26 s (1 face) to 2.6 min (7 faces) on 16 vCPUs, summing to 3.8 min.", "Our DFT code, r²SCAN relaxation in a fixed cell, 5 runs (spin-polarised, cell with vacuum): from 63 s (18 atoms, 64 k-points, 4 steps) to 4.2 min (30 atoms, 48 k-points, 4 steps) on 16 vCPUs (Intel Xeon), summing to 14 min.", "Our DFT code, r²SCAN single point, 7 runs (spin-polarised): from 54 s (18 atoms, 144 k-points, cell with vacuum) to 5.0 min (30 atoms, 96 k-points, cell with vacuum) on 16 vCPUs (Intel Xeon), summing to 21 min.", "Our DFT code, r²SCAN single point, 2 runs (6 atoms, spin-polarised): 86 s (2,448 k-points) and 97 s (2,736 k-points) on 4 vCPUs (AMD EPYC).", "Together these used 11 vCPU-hours.", "These runs were for 5 cuts of its faces together."]}}